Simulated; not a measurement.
{"property": "capture of carriers at a defect's level", "host": "wurtzite AlN", "formula": "AlN", "space_group": "P6_3mc", "defect": "Ca on a site of Al next to an interstitial H", "symbol": "Ca_Al–H_i", "level": "(+1/0)", "series": ["Capture at the levels of Ca_Al–H_i in wurtzite AlN", "Capture at the (+1/0) level of Ca_Al in wurtzite AlN, alone and with a neighbouring defect", "Capture at the (+1/0) level of H_i in wurtzite AlN, alone and with a neighbouring defect"], "method": "Every value is calculated by DFT, and not measured, in our plane-wave PAW DFT code. Each is under its method's name: the screened hybrid HSE06; DD-r²SCAN, which is r²SCAN with a share of 1/ε∞ = 0.236 of unscreened exact exchange; the middle-range hybrid HISS; or plain r²SCAN, whose gap is too narrow. The cell has 160 sites, on r²SCAN's lattice, with one mean-value k-point and smooth cutoffs centred on 480 eV (HSE06 and HISS) and 510 eV (DD-r²SCAN and r²SCAN). Each charge's start came from a search of many sites, shapes and spins in r²SCAN and HSE06, on an earlier build. HSE06 relaxed those starts. To find two states that a downhill path joins, one charge's structure is then given the other charge and relaxed. Each method relaxed both states at those spins, and followed each along the line through the minima, with closed shells kept unpolarised. Lower electronic states were searched for at both minima's structures, and not at the other points. The points take a looser SCF tolerance than the default, which moved a test's energy by under 0.2 meV. Where the carrier leaves its orbital on the defect, the difference of the two curves is extended as a straight line. Levels have Kumagai and Oba's correction (Phys. Rev. B 89, 195205), and count from that method's own band edges. The ions beyond the cell are added, as a second vibration that a point charge displaces, to the relaxation energies, Huang–Rhys factors, light, barriers and cross-sections. Cross-sections follow Alkauskas, Yan and Van de Walle (Phys. Rev. B 90, 075202), on each method's anharmonic curves. All take HSE06's electron–phonon coupling with the bands within 26 meV of the edge, uncorrected for the cell's charge, and a point charge's Sommerfeld factor at HSE06's harmonic mean mass. That analysis is by our own code. There is no spin–orbit coupling, dispersion term, vibrational entropy or narrowing of the gap by vibrations.", "lab_check": {"result": "This kind missed most of the marks that were set before it was compared with measurements. Only its levels passed. The figures are HSE06's, mostly for Si, Ge and GaN, and no gate oxide or silicon nitride was checked.", "levels": "Passed in HSE06 and DD-r²SCAN, and missed in the other two. 55 of 57 were found, and missed by 0.13 eV on average (10% of the gap), and by up to 0.67. DD-r²SCAN's missed by 0.13, HISS's by 0.18 and r²SCAN's by 0.28. Differences within a host missed by 0.14 eV, which is 90% of their mean size, though those over 0.2 eV had the right sign in 93% of pairs. The only three in oxides (Ga₂O₃ and ZnO) were all about 0.4 eV too shallow (34 to 71% of their depth). HSE06's gaps of GaN and AlN are 8% too narrow, and the other hybrids' 5 to 16% too wide. Oxides' gaps may be further off.", "relaxation_energies": "Missed. 20 were too large by 0.17 eV on average (53% of the measured mean), as an offset and not a factor, and the other hybrids' were larger still. In GaN about 0.07 eV of that comes from how the measured ones are defined. Changes within a host were good to 28%, and those over 0.1 eV had the right sign in 96% of pairs. Ten phonon energies were 37% too low, largely as they leave out the ions beyond the cell.", "light": "Missed. All 16 energies were too low, by 0.45 eV on average (17%; DD-r²SCAN's missed by 12% and HISS's by 11%) and by up to 1.3 in ZnO, though changes over 0.2 eV within a host all had the right sign. Ten widths in GaN were within 11% on average, but their order was unreliable.", "cross_sections": "Missed badly. 30 of 44 got a value. The 16 that release under three times their relaxation energy were off by a median factor of 10, and by up to 10⁵. The other 14 were off by a median factor of about 6,000, and by up to 10¹⁰ or more, nearly all too low, as were all 7 at attractive centres.", "barriers": "Missed. The cross-sections' own had a value for only 11, which missed by 0.02 eV on average, or as much as their size. Of the 16 classical barriers on the curves, 8 were under 0.1 eV, and the rest were 0.12 to 2.3 eV. So a high barrier or a small cross-section here doesn't show that the real capture is slow."}, "known_error": "A random sample, of 69 levels of 25 defects, was repeated in HSE06 in a cell about twice as large, at one k-point. In gaps over 2 eV the levels moved by 0.3% of the gap on average, the relaxation energies by 1.5% of their mean and the barriers by 5% of theirs. In narrower gaps those were 1.3%, 7% and 27%, the last mostly in a few cases. Cross-sections typically moved under twofold, but at worst by over 10⁵ (in Ge). By the later, fuller set of those repeats, about one in nine distances between the minima, and one in seven Huang–Rhys factors, moved by 10% or more. Searching 26 crossings in all coordinates changed their barriers by about 20% of their mean, and lowered 5 by over 0.1 eV. In a small cell, VASP's HSE06 repeated 172 sums of the two relaxation energies to 0.3% of their mean in the wider gaps, and to 0.5% in the narrower. In one more it ended in another electronic state, and was 55% higher. A barrier that rests on an extended curve is rough. Searching 61 defects again, with three times the random moves, found a lower state at 7 of their 183 stable charges (4%).", "definitions": "Q is the mass-weighted distance along the straight line from the higher charge's minimum (x = 0) to the lower's (x = 1). A charge's relaxation energy is its energy at the other's structure above its own minimum. Its phonon energy is from the cell's curvature along Q about that minimum, and its Huang–Rhys factor counts the phonons in its relaxation. A barrier on the curves is the least classical energy at which the two states meet, with the carrier at its band's edge. Tunnelling or a crossing off the line can make a real activation energy far lower, and a repulsive centre's field adds to it. Marcus's is (released − λ)²/4λ, for the mean relaxation energy λ, where the two are within twofold. A capture is inverted if it releases more than the final charge's relaxation energy. Light's energies are vertical ones, between the level and that band's edge. They're given where they lie in the gap and both charges keep the carrier on the defect, and don't show that it glows. A width is at half height, for a Gaussian. It takes one vibration along the line for all those in the cell, and so is narrower than they would give wherever soft and stiff ones both take part. A cross-section is for direct capture by many phonons alone, into one final structure, and is the coefficient over √(3kT/m), with the density-of-states mass. It leaves out capture through excited or hydrogen-like states, other vibrations, Auger capture and light, so a real one can be far larger. The carrier is taken to be in its band, though many oxides trap holes by themselves. A host's atom between the sites, with an empty site beside it, has sometimes just swung aside by about 1 Å, with its bonds whole. A small v is a vacancy.", "notes_with_values_in_HSE06_unless_they_name_another_method": ["Some of these results are doubtful; see the notes after them."], "band_gap_eV": {"HSE06": 5.59, "DD-r²SCAN": 6.65, "HISS": 6.62, "r²SCAN": 4.91}, "level_above_valence_band_eV": {"HSE06": 0.49, "DD-r²SCAN": 1.03, "HISS": 0.93, "r²SCAN": 0.05}, "distance_between_the_minima_u½Å": {"HSE06": 1.48, "DD-r²SCAN": 1.48, "HISS": 1.47, "r²SCAN": 1.36}, "longest_move_of_an_atom_Å": {"HSE06": 0.15, "DD-r²SCAN": 0.14, "HISS": 0.14, "r²SCAN": 0.14}, "part_of_each_relaxation_energy_from_ions_beyond_the_cell_eV": 0.2, "states": [{"charge": 1, "net_spin_μB": 1, "structure_in_HSE06": "One Ca lies on a 4-fold site of Al, with 5 N at 2.17 to 2.86 Å. One H lies between the sites, with 1 N at 1.02 Å. Those two atoms are 3.25 Å apart.", "relaxation_is_a_rough_one_from_an_extended_curve_in": "r²SCAN", "relaxation_energy_eV": {"HSE06": 0.68, "DD-r²SCAN": 0.84, "HISS": 0.91, "r²SCAN": 0.42}, "phonon_energy_meV": {"HSE06": 47, "DD-r²SCAN": 50, "HISS": 52, "r²SCAN": 40}, "Huang_Rhys_factor": {"HSE06": 12.0, "DD-r²SCAN": 15.0, "HISS": 15.0, "r²SCAN": 7.3}}, {"charge": 0, "net_spin_μB": 0, "structure_in_HSE06": "One Ca lies on a 4-fold site of Al, with 5 N at 2.18 to 2.93 Å. One H lies between the sites, with 1 N at 1.02 Å. Those two atoms are 3.25 Å apart.", "relaxation_energy_eV": {"HSE06": 0.84, "DD-r²SCAN": 0.91, "HISS": 0.95, "r²SCAN": 0.7}, "phonon_energy_meV": {"HSE06": 51, "DD-r²SCAN": 53, "HISS": 55, "r²SCAN": 48}, "Huang_Rhys_factor": {"HSE06": 14.0, "DD-r²SCAN": 15.0, "HISS": 15.0, "r²SCAN": 12.0}}], "electron_capture": {"reaction": "Ca_Al–H_i(+1) + e⁻ → Ca_Al–H_i(0)", "centre": "attractive", "energy_released_eV": {"HSE06": 5.1, "DD-r²SCAN": 5.62, "HISS": 5.68, "r²SCAN": 4.86}, "barrier_on_the_curves_eV": {"HSE06": "over 2.5", "DD-r²SCAN": "over 2.5", "HISS": "over 2.5", "r²SCAN": "over 2.5"}, "Marcus's_barrier_eV": {"HSE06": "over 2.5", "DD-r²SCAN": "over 2.5", "HISS": "over 2.5", "r²SCAN": "over 2.5"}, "emitted_light_eV": {"HSE06": 4.26, "DD-r²SCAN": 4.71, "HISS": 4.73, "r²SCAN": 4.15}, "its_width_at_0_K_eV": {"HSE06": 0.55, "DD-r²SCAN": 0.57, "HISS": 0.59, "r²SCAN": 0.53}, "absorbed_light_that_frees_the_carrier_eV": {"DD-r²SCAN": 6.46, "HISS": 6.59}, "doubts_on_the_cross_section": "In HSE06 the capture releases over three times its relaxation energy, where one vibration gives far too little, and other routes usually take over. An attractive centre often captures much faster through its hydrogen-like states.", "direct_multiphonon_cross_section_at_300_K_cm²": {"HSE06": "under 1e-24", "DD-r²SCAN": "under 1e-24", "HISS": "under 1e-24", "r²SCAN": "under 1e-24"}, "in_HSE06": {"coupling_eV_per_u½Å": 0.0015, "coupling_taken_at": "Ca_Al–H_i(+1)", "Sommerfeld_factor_at_300_K": 11.0}}, "hole_capture": {"reaction": "Ca_Al–H_i(0) + h⁺ → Ca_Al–H_i(+1)", "centre": "neutral", "energy_released_eV": {"HSE06": 0.49, "DD-r²SCAN": 1.03, "HISS": 0.93, "r²SCAN": 0.05}, "barrier_rests_on_an_extended_curve_in": "HSE06 and DD-r²SCAN", "barrier_on_the_curves_eV": {"HSE06": 0.02, "DD-r²SCAN": 0.01, "HISS": 0.0}, "Marcus's_barrier_eV": {"HSE06": 0.02, "DD-r²SCAN": 0.01, "HISS": 0.0, "r²SCAN": 0.12}, "emitted_light_eV": {"DD-r²SCAN": 0.19}, "absorbed_light_that_frees_the_carrier_eV": {"HSE06": 1.33, "DD-r²SCAN": 1.93, "HISS": 1.88, "r²SCAN": 0.75}, "direct_multiphonon_cross_section_at_300_K_cm²": {"HSE06": 7.1e-15, "DD-r²SCAN": 1.1e-14, "HISS": 1.3e-14, "r²SCAN": 4.6e-16}, "its_range_among_the_hybrids_in_decades": 0.3, "in_HSE06": {"coupling_eV_per_u½Å": 0.047, "coupling_taken_at": "Ca_Al–H_i(+1)", "Sommerfeld_factor_at_300_K": 1.0, "coefficient_at_300_K_cm³_per_s": 6.6e-08, "cross_section_cm²": {"150 K": 1e-14, "450 K": 5.6e-15}, "its_activation_energy_near_300_K_eV": -0.02}}, "agreement_between_methods": {"the_level_lies": {"in the gap's lower half": "HSE06, DD-r²SCAN, HISS and r²SCAN"}, "the_lower_barrier_on_the_curves_is": {"the hole's": "HSE06, DD-r²SCAN, HISS and r²SCAN"}, "the_electron's_capture_is": {"inverted": "HSE06, DD-r²SCAN, HISS and r²SCAN"}, "the_hole's_capture_is": {"not inverted": "HSE06 and r²SCAN", "inverted": "DD-r²SCAN and HISS"}, "range_of_λ_among_the_hybrids_as_percent_of_its_mean": 19}, "atoms_in_HSE06": {"orbital_that_takes_the_carrier": "By Löwdin's projections at x = 0.5 and one k-point, which can make like atoms differ, it has 64% on N6 (mostly p), 6% on N9 (mostly p) and 6% on N8 (mostly p), and 4% on the half of the atoms that is furthest from the defect.", "bonds_and_near_distances_that_change_most_Å_from_+1_to_0": ["Al4–N6 1.940 → 1.840", "Al5–N6 1.907 → 1.827", "Al6–N6 1.904 → 1.827", "N7–Ca1 2.863 → 2.933", "N6–Ca1 2.236 → 2.184", "N7–Al4 1.889 → 1.928"], "columns": "atom | place at x = 0, in Å from the defect's middle | move to x = 1, in Å | moments at x = 0 and 1, in μB | Bader charges likewise", "nearest_atoms": ["Ca1 | -1.37 -0.75 0.46 | 0.07 -0.04 0.05 | 0.07 0.00 | 1.47 1.46", "H1 | 1.37 0.75 -0.46 | 0.02 0.01 -0.01 | 0.00 0.00 | 0.36 0.36", "N1 | 0.52 0.27 -0.15 | 0.02 0.01 -0.01 | 0.00 0.00 | -2.05 -2.05", "Al1 | 1.83 -0.90 0.65 | 0.01 0.01 -0.01 | 0.00 0.00 | 2.48 2.48", "Al2 | 0.19 2.00 0.65 | -0.01 0.00 -0.01 | 0.00 0.00 | 2.48 2.48", "Al3 | 0.20 0.08 -2.07 | -0.01 0.00 0.00 | 0.00 0.00 | 2.48 2.48", "N2 | 3.31 0.06 0.00 | 0.00 0.00 0.00 | 0.01 0.00 | -2.47 -2.47", "N3 | 1.75 2.79 0.01 | 0.00 0.00 0.00 | 0.00 0.00 | -2.47 -2.47", "N4 | -1.38 -2.86 -0.07 | 0.00 -0.04 -0.01 | 0.01 0.00 | -2.38 -2.39", "N5 | -1.39 -0.82 2.68 | 0.01 -0.01 0.06 | 0.01 0.00 | -2.39 -2.40", "N6 | -3.28 0.26 -0.13 | 0.12 -0.07 0.05 | 0.65 0.00 | -1.79 -2.39", "N7 | -1.40 -0.84 -2.41 | 0.00 0.00 -0.02 | 0.01 0.00 | -2.47 -2.48", "Al4 | -3.00 0.09 -2.04 | 0.00 0.00 0.13 | 0.02 0.00 | 2.48 2.48", "Al5 | -2.99 1.98 0.64 | -0.01 -0.10 -0.04 | 0.02 0.00 | 2.48 2.48", "Al6 | -4.60 -0.88 0.64 | 0.08 0.06 -0.04 | 0.02 0.00 | 2.48 2.48", "N8 | -4.52 2.79 0.00 | 0.00 0.02 0.01 | 0.05 0.00 | -2.45 -2.48", "N9 | -6.07 0.07 -0.01 | -0.02 -0.01 0.01 | 0.06 0.00 | -2.44 -2.48"]}, "curves_in_HSE06": {"columns": "x | Q in u½Å | the cell's energy in eV above its own minimum, of Ca_Al–H_i(+1) | of Ca_Al–H_i(0). Brackets mark a point that the curve leaves out, as one charge's electrons are changing their state there or before it, and a dash one that wasn't obtained.", "points": ["-2.19 | -3.25 | 2.584 | 5.767", "-1.59 | -2.35 | 1.389 | 3.934", "-1.03 | -1.52 | 0.594 | 2.500", "-0.50 | -0.74 | 0.141 | 1.404", "0.00 | 0.00 | 0.000 | 0.643", "0.25 | 0.37 | 0.035 | 0.366", "0.50 | 0.74 | 0.140 | 0.165", "0.75 | 1.11 | 0.304 | 0.042", "1.00 | 1.48 | (0.483) | 0.000", "1.46 | 2.16 | (0.662) | 0.145", "1.93 | 2.86 | – | 0.606", "2.41 | 3.57 | – | 1.405", "2.91 | 4.31 | – | 2.604"]}, "host_crystal": {"primitive_cell_Å": ["3.1071 0.0000 0.0000", "-1.5536 2.6908 0.0000", "0.0000 0.0000 4.9789"], "supercell_matrix": [[-4, 0, 0], [1, -2, 2], [2, 5, 0]], "nearest_image_Å": 12.4, "means_over_directions_in_r²SCAN": {"optical_permittivity": 4.24, "static_permittivity": 8.23, "mean_longitudinal_optical_phonon_meV": 113}, "masses_of_one_band_and_valley_in_HSE06": {"electron": {"density_of_states": 0.3, "harmonic_mean": 0.3}, "hole": {"density_of_states": 1.6, "harmonic_mean": 0.64}}}, "notes_on_the_results": {"notes_with_values_in_HSE06_unless_they_name_another_method": ["In HSE06 the carrier changes its orbital on the defect between the minima. The curves keep to one orbital, so barriers beyond that change are less sure."]}, "run_times": ["HSE06 relaxation and search for lower electronic states in our DFT code, 3 runs (161 atoms): 16 to 34 s each on one H100.", "HSE06 in our DFT code: both charges' relaxations, the points of both curves, and the searches for lower electronic states (161 atoms): 125 s on one H100.", "HSE06 relaxation of the perfect supercell, and band edges in the primitive cell, in our DFT code (160 atoms): 16 s on one H200.", "HSE06 electron–phonon couplings with the band edges in our DFT code (161 atoms): 83 s on one H100.", "DD-r²SCAN in our DFT code: both charges' relaxations, the points of both curves, and the searches for lower electronic states (161 atoms): 169 s on one H100.", "DD-r²SCAN relaxation of the perfect supercell, and band edges in the primitive cell, in our DFT code (160 atoms): 17 s on one H200.", "HISS in our DFT code: both charges' relaxations, the points of both curves, and the searches for lower electronic states (161 atoms): 223 s on one H100.", "HISS relaxation of the perfect supercell, and band edges in the primitive cell, in our DFT code (160 atoms): 34 s on one H200.", "r²SCAN in our DFT code: both charges' relaxations, the points of both curves, and the searches for lower electronic states (161 atoms): 477 s on 32 vCPUs (AMD EPYC 9755).", "r²SCAN relaxation of the perfect supercell, and band edges in the primitive cell, in our DFT code (160 atoms): 12 s on one H200."]}